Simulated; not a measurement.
{"formula": "La2Au3Al4Si", "space_group": "P-4m2", "property": "Mössbauer parameters", "of": {"nucleus": "197Au"}, "method": {"name": "r²SCAN", "program": "dft", "known_error": "Those of linear gold(I) were 11 to 38% too small, and those of square-planar gold(III) up to 1.9 mm/s off, most of all where the measured one is near zero."}, "notes": ["Spin–orbit coupling is left out, which can move the gradients at and beside Au. In our tests it moved some heavy elements' by next to nothing, and Bi's in Bi₂Se₃ by over half.", "Where the asymmetry is near 1, the signs and Vzz's axis say little.", "The line was fitted to shifts from −1.47 to +2.45 mm/s, so one outside that range may be further off."], "caution": "Some of these results are doubtful; see the notes after them.", "structure": {"cell": {"a": 4.427, "c": 10.438}, "sites": [["La", "2g", 0, 0.5, 0.2454], ["Au", "1a", 0, 0, 0], ["Au", "2g", 0, 0.5, 0.6298], ["Al", "1c", 0.5, 0.5, 0.5], ["Al", "1d", 0, 0, 0.5], ["Al", "2g", 0, 0.5, 0.8702], ["Si", "1b", 0.5, 0.5, 0]], "relaxed_in": "r²SCAN", "starting_structure": "a calculated one from the Alexandria database"}, "values": {"sites": {"Au1": {"isomer_shift_mm_per_s": null, "quadrupole_splitting_mm_per_s": -2.88, "Vzz_1e21_V_per_m2": -27.2, "asymmetry": 0, "Vzz_axis": "along c"}, "Au2": {"isomer_shift_mm_per_s": null, "quadrupole_splitting_mm_per_s": 0.5, "Vzz_1e21_V_per_m2": 4.16, "asymmetry": 0.9, "Vzz_axis": "along c (towards a neighbouring Al)"}}}, "ground_state": {"method": "r²SCAN", "program": "dft", "energy_above_hull_meV_per_atom": 28, "magnetic_order": "none"}, "notes_on_the_results": {"notes": ["The parameters are for atoms at rest. Velocities are for the γ ray of 77.3 keV. The splitting has the sign of eQVzz, for the ground level's tabulated quadrupole moment Q of +547 mb (Stone, IAEA, INDC(NDS)-0833, 2021). A site's number counts its element's sites in the structure's order.", "At Au1 the isomer shift comes out as +4.62 mm/s.", "At Au2 the isomer shift comes out as +5.30 mm/s.", "At Au2, a coarser mesh of k-points changes the quadrupole splitting by 0.03 mm/s.", "By Löwdin's projections in the DFT code, Au1's d orbitals hold 9.55 electrons, and dxy + dx²−y² − (dxz + dyz)/2 − dz² is +0.01, with z along the axis of Vzz; Au2's d orbitals hold 9.52 electrons, and dxy + dx²−y² − (dxz + dyz)/2 − dz² is 0.00, with z along the axis of Vzz. These counts move charge from anions to cations, so they compare only between sites with like neighbours, and to about 0.03 electron. A positive imbalance makes Vzz more positive, but uneven p orbitals, which aren't counted, often outweigh it.", "The isomer shift is against a source in Pt, from the density at the nucleus by a straight line that is fitted to the measured shifts of 12 sites. It misses those by nearly a fifth of their range, so the shift isn't given as a value."]}, "run_times": {"this_property": ["r²SCAN single point with electric field gradients (10 atoms, 1,960 k-points): 4.5 min on 4 vCPUs (Intel Xeon).", "r²SCAN single point with electric field gradients on a coarser k-mesh as a check (10 atoms, 968 k-points): 40 s on 4 vCPUs (Intel Xeon).", "r²SCAN single point (10 atoms, 432 k-points): 28 s on 4 vCPUs (AMD EPYC).", "Together these used 23 vCPU-minutes."]}}